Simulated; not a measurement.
{"formula": "Zn2NiV3O8", "space_group": "C2", "property": "band gap", "method": {"name": "HSE06, without phonons or spin–orbit coupling", "program": "dft", "known_error": "In our tests on 44 magnetic insulators of 3d metals, HSE06 missed the measured gap, mostly an edge of absorption, by 0.7 eV on average, and was usually too wide."}, "notes": ["Whether the gap is direct is judged in the zone of the magnetic cell, which is twice as large as the crystal's primitive cell and folds its bands.", "HSE06 can hold up moments and open a false gap in a compound that is really a metal, as many with one d electron or a mixed valence are.", "The remaining notes are on the crystal's structure and ground state.", "The crystal's structure is within 0.1 Å of space group C2/m.", "r²SCAN+U can choose the wrong magnetic order, or give one to a crystal that really has none.", "With a U, an order of the d orbitals can distort a crystal far more than it really does."], "structure": {"cell": {"a": 10.137, "b": 5.954, "c": 5.983, "beta": 125.74}, "sites": [["Zn", "4c", 0.1253, 0, 0.8684], ["Ni", "2a", 0, 0.504, 0], ["V", "2b", 0, 0.4984, 0.5], ["V", "4c", 0.2485, 0.2563, 0.5005], ["O", "4c", 0.0071, 0.2751, 0.2668], ["O", "4c", 0.0109, 0.7312, 0.2722], ["O", "4c", 0.2349, 0.5071, 0.7251], ["O", "4c", 0.2482, 0.5055, 0.2801]], "relaxed_in": "r²SCAN+U (U = 2.4 eV on Ni and 1 eV on V)", "starting_structure": "a guess, made by putting other elements into another crystal's structure, and relaxing or resizing it with learned potentials"}, "values": {"band_gap_eV": 1.84, "gap_type": "indirect", "least_direct_gap_eV": 1.89, "sizes_of_the_largest_moments_within_atomic_spheres_μB": {"Ni": 1.69, "V": 1.48}}, "ground_state": {"method": "r²SCAN+U", "program": "dft", "energy_above_hull_meV_per_atom": 0, "band_gap_eV": 0.67, "magnetic_order": "antiferromagnetic"}, "notes_on_the_results": {"notes": ["The remaining notes are on the crystal's structure and ground state.", "The crystal's relaxation began in space group R-3m with 14 atoms in the primitive cell, and didn't keep that symmetry."]}, "run_times": {"this_property": ["HSE06 single point with band energies (28 atoms, 24 k-points, bands at 6 k-points, spin-polarised): 1.7 min on 16 vCPUs (AMD EPYC)."]}}